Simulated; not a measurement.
{"formula": "Ca2Co3O8", "space_group": "P-1", "property": "effective masses", "method": {"name": "r²SCAN+U without spin–orbit coupling or phonons, as the bare bands' conductivity masses, averaged over each edge's carriers at 300 K", "program": "The DFT code and BoltzTraP2 26.3.1"}, "notes": ["A carrier's mass is the harmonic mean over directions.", "The distance to the next band is the least at one k-point, among the states within 0.1 eV of the edge.", "A density-of-states mass is that of one band with both spins which would hold as many carriers.", "The moments are held in their order, which a real crystal may have lost at 300 K. Another order, even of nearly the same energy, can halve or double a heavy mass.", "Values are capped at 50 mₑ. A heavier mass is only rough, and the interpolation's noise can make it far too light.", "These masses can depend strongly on the U, and with the same U two codes differed by a quarter in one of our tests. Real carriers in such a crystal may hop as small polarons, which are left out.", "Coordinates of k are in the reciprocal axes of the conventional cell.", "The remaining notes are on the crystal's structure and ground state.", "In our tests on oxides, the gap in r²SCAN with a U missed measured ones by 0.5 eV on average, and was about as often too wide as too narrow.", "r²SCAN+U can choose the wrong magnetic order, or give one to a crystal that really has none.", "With a U, an order of the d orbitals can distort a crystal far more than it really does."], "caution": "Some of these results are doubtful; see the notes after them.", "structure": {"cell": {"a": 4.899, "b": 5.729, "c": 6.114, "alpha": 116.89, "beta": 107.35, "gamma": 90.07}, "sites": [["Ca", "2i", 0.1725, 0.7216, 0.4505], ["Co", "1a", 0, 0, 0], ["Co", "2i", 0.4951, 0.2559, 0.0006], ["O", "2i", 0.1059, 0.6824, 0.8093], ["O", "2i", 0.1153, 0.1237, 0.8021], ["O", "2i", 0.4036, 0.0887, 0.1924], ["O", "2i", 0.4644, 0.5895, 0.2052]], "relaxed_in": "r²SCAN+U (U = 2.3 eV on Co)", "starting_structure": "a calculated one from the Materials Project"}, "values": {"electron_mass_mₑ": 28, "electron_masses_by_direction_mₑ": {"at 13° from [1−1−1]": 18, "at 23° from [111]": 28, "at 14° from [1−11]": "over 50"}, "electron_density_of_states_mass_mₑ": 14, "effective_density_of_conduction_states_at_300_K_per_cm3": 1.3e+21, "conduction_bottom_at": "zone-boundary point k = (0.5, 0, 0)", "distance_to_the_next_conduction_band_of_its_spin_eV": 0.15, "distance_to_the_conduction_bottom_of_the_other_spin_eV": 0.08, "hole_mass_mₑ": 3.8, "hole_masses_by_direction_mₑ": {"at 4° from [011]": 2.1, "along [01−1]": 4.4, "at 2° from the normal to the bc plane": 11}, "hole_density_of_states_mass_mₑ": 2.7, "effective_density_of_valence_states_at_300_K_per_cm3": 1.1e+20, "valence_top_at": "zone-boundary point k = (0.5, 0, −0.5)", "distance_to_the_next_valence_band_of_its_spin_eV": 0.1, "distance_to_the_valence_top_of_the_other_spin_eV": 0.14}, "ground_state": {"method": "r²SCAN+U", "program": "dft", "energy_above_hull_meV_per_atom": 40, "magnetic_order": "ferrimagnetic", "kind_of_order_is_decided_in_this_method": false}, "notes_on_the_results": {"notes": ["Electrons, whose edge lies at the zone-boundary point k = (0.5, 0, 0): 17.5 mₑ at 13° from [1−1−1], 27.8 at 23° from [111] and 70 at 14° from [1−11], with a harmonic mean of 27.9. Their density-of-states mass, that of one band with both spins which would hold as many carriers as all their valleys do, is 13.6 mₑ. At the edge's own wavevector, the next band of its spin lies 0.33 eV higher. Among the states within 0.1 eV of the edge, that vertical distance falls to about 0.15 eV. The other spin's edge lies about 0.08 eV higher.", "The gap of these bands, 1.53 eV, is well under HSE06's, 2.61, but HSE06 can overstate the gaps of such compounds, so either may be the nearer.", "The remaining notes are on the crystal's structure and ground state.", "The crystal's relaxation began in space group C2/m with 13 atoms in the primitive cell, and didn't keep that symmetry.", "Learned potentials relaxed some other structures of this formula and put them higher, and DFT didn't calculate them, so one may still be lower.", "The magnetic order is undecided, since the lowest states are too close to rank with confidence."], "on_the_method": {"known_error": "We have no test on magnets or on bands as narrow as its electrons' and holes', whose masses depend strongly on the functional and the U, and whose real carriers often hop as small polarons."}}, "run_times": {"this_property": ["r²SCAN+U single point with band energies, 5 runs (13 atoms, 288 k-points, spin-polarised): from 33 s (bands at 1 k-point) to 66 s (bands at 297 k-points) on 16 vCPUs (AMD EPYC), summing to 4.5 min.", "BoltzTraP2, band interpolation and Boltzmann transport (13 atoms, 11 bands, 447 irreducible k-points): 9 s on 4 vCPUs (AMD EPYC).", "Together these used 72 vCPU-minutes."]}}